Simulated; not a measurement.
{"capacitor": "A film of tetragonal (P4mm) PbTiO₃ (001), 17 cation planes thick, ending in PbO, at the polar bulk's lattice, between Rh(001) electrodes", "model": "It's a periodic stack at 0 K, which starts as one domain with abrupt, coherent interfaces, though the search may move their outermost anions. One slab of the electrode joins the film's top to the next image's bottom, which shorts the capacitor. The cell's area is 15.0 Å², each plane has 1 of the film's cations, and the electrodes are strained onto it. All but three planes at each face of the film move sideways as one, so in its middle the octahedra can't tilt, nor the film polarise in its plane. Each electrode is centred on the fourfold axis of a simple perovskite's cell, and the stack is held to whatever symmetry it has.", "method": "Plane-wave PAW DFT in VASP 6.6.1 at 520 eV, with 6 irreducible k-points, Gaussian smearing of 0.15 eV and no spin. For each face the learned potential PET-MAD proposed structures, from the registries that keep a simple perovskite's fourfold axis, at one orientation of the electrode. Where it found several low ones, they were ranked by three DFT steps each, in a film of 9 cation planes whose middle was held as in the bulk. The whole stack's atoms and its third cell vector were then relaxed in r²SCAN+rVV10, with PET-MAD proposing the steps. Every other method is a single point on that structure. A barrier is the distance from the Fermi level to the film's band edge, extrapolated to its outermost cations along the straight line of the electrostatic potential at its middle's atoms, whose slope is the field. In a polar (001) fluorite that line is fitted with a tail from each face, which falls to 31% a plane, so its field is the one that the middle would have without the faces' distortions. r²SCAN+rVV10's edges are those of a crystal that repeats the film's middle, on a Γ-centred mesh and without spin–orbit coupling. Each other method's edges are those, moved by its difference from r²SCAN+rVV10 in the bulk. r²SCAN+rVV10, PBEsol, LDA and RPBE, whose gaps are too small, are each self-consistent in the whole stack, as is TASK, whose gap is wider. The values with HSE06's edges keep r²SCAN+rVV10's potential and Fermi level in the stack. HSE06's shift of the bulk's edges is calculated with the PAW file Pb_d, and everything else with Pb_d_GW. The polarisation is the Berry phase of the crystal that repeats the middle, and the displacement field adds the electrons' response to the film's field, by PBEsol's optical permittivity. A layer's offset is null where it lacks a fifth or more of the bulk's anions. A contact is a pair within 1.2 times the sum of its covalent radii, and isn't a bond where anions lie between two metals.", "known_errors": "These ideal interfaces miss our marks against measured ones, which are rough, oxidised and full of defects. Our 52 barriers with HSE06's edges are a mean of 0.6 eV (28%) off, counting three that we couldn't calculate as wholly wrong, and their changes between electrodes 0.47 eV (94%), with 71% of signs right. In GaN the Fermi level always came out too near the valence band, by up to 1.2 eV. In our own tests, HSE06 in the whole stack differed from its edges alone by a mean of 0.15 eV, and by up to 0.7 (25%). An electrode twice as thick moved two stacks' barriers by up to 0.07 eV (3%), and Quantum ESPRESSO matched VASP's PBEsol barriers to a mean of 0.01 eV (under 1%). The barriers' changes on switching also miss our mark. Eight are a mean of 0.7 eV (130%) from measured ones, which is worse than guessing no change. SrRuO₃'s screening length on BaTiO₃ is 2.1 and 3.4 times two measured ones. An electrode twice as thick moved two stacks' changes by 0.05 eV (14 and 10%). Faces of nearly the same energy can have very different barriers, and the search can miss a lower one. Between HfO₂, Hf₀.₅Zr₀.₅O₂ and ZrO₂ on one electrode, beyond the usual shift between those films, 30% of the barriers differed by over 0.25 eV (14% of their mean), and the worst by 2.5 eV, which can reverse the change on switching. So such a difference may come from the face that was found, and not from the film or electrode.", "numerical_checks": "The relaxation took 9 DFT points, and left a largest force of 0.023 eV/Å. A single point with spin ended with moments of up to 0.43 µB, on Rh, and an energy 0.006 eV a cell lower. A finer k-mesh moves PBEsol's barriers by up to 0.013 eV (0.8% of its gap), and the voltage across the film from -0.212 to -0.203 V (by 4%). Spin moves r²SCAN+rVV10's barriers by up to 0.008 eV (0.4% of its gap), and the voltage across the film from -0.229 to -0.219 V (by 5%).", "the_film's_bulk": {"lattice": "stress-free", "atoms_in_its_cell": 5, "that_cell's_r²SCAN+rVV10_edges_A": [3.879, 3.879, 4.179], "angles_deg": [90.0, 90.0, 90.0], "gaps_eV": {"r²SCAN+rVV10": 2.04, "PBEsol": 1.7, "LDA": 1.64, "RPBE": 1.78, "TASK": 2.55, "HSE06": 2.94}, "the_polar_phase's_r²SCAN+rVV10_polarisation_across_the_film_uC_per_cm2": 91.8, "its_PBEsol_optical_permittivity": 6.77}, "the_electrodes": {"crystal": "fcc Rh", "face": "Rh(001)", "r²SCAN+rVV10_bulk_a_b_c_A": [3.795, 3.795, 3.795], "principal_strains_to_fit_the_film_percent": [2.2, 2.2], "atomic_planes": 5, "atoms_in_its_first_plane": {"Rh": 2}}, "on_switching": {"about": "The downward state is the upward one inverted. Each electrode keeps one registry in both polarities, but its bonding can change. The effective screening length is ε₀ times the barrier's change over the displacement field's, and is negative where that bonding outweighs the imperfect screening.", "either_electrode": {"electron_barrier_with_the_polarisation_pointing_away_less_towards_it_eV": {"r²SCAN+rVV10": 0.23, "PBEsol": 0.21, "LDA": 0.23, "RPBE": 0.24, "TASK": 0.33, "the_methods_agree_in_sign": "yes", "PBEsol_on_a_finer_k-mesh": 0.2, "r²SCAN+rVV10_with_spin": 0.22}, "r²SCAN+rVV10_effective_screening_length_A": 0.011}}, "polarised_upwards": {"outcome": "It stays polar, with 99% of the bulk's polarisation across its middle.", "between_the_outermost_cation_planes_A": 33.39, "barriers_at_the_bottom_and_top_eV": {"HSE06's edges on r²SCAN+rVV10's line-up": {"for_electrons": [1.55, 1.32], "for_holes": [1.39, 1.62]}, "r²SCAN+rVV10": {"for_electrons": [1.03, 0.8], "for_holes": [1.02, 1.25]}, "PBEsol": {"for_electrons": [0.86, 0.64], "for_holes": [0.85, 1.06]}, "LDA": {"for_electrons": [0.81, 0.57], "for_holes": [0.84, 1.07]}, "RPBE": {"for_electrons": [0.89, 0.65], "for_holes": [0.9, 1.13]}, "TASK": {"for_electrons": [1.25, 0.92], "for_holes": [1.31, 1.64]}, "PBEsol_on_a_finer_k-mesh": {"for_electrons": [0.84, 0.64], "for_holes": [0.86, 1.06]}, "r²SCAN+rVV10_with_spin": {"for_electrons": [1.02, 0.8], "for_holes": [1.03, 1.25]}}, "upward_field_in_the_film_MV_per_cm": {"r²SCAN+rVV10": -0.7, "PBEsol": -0.6, "LDA": -0.7, "RPBE": -0.7, "TASK": -1.0}, "r²SCAN+rVV10_in_the_middle": {"upward_polarisation_of_its_structure_at_no_field_uC_per_cm2": 91.0, "upward_displacement_field_uC_per_cm2": 90.5, "strain_across_the_film_percent": 0.1}, "r²SCAN+rVV10_cation_planes_from_the_bottom": {"height_A": [0.0, 1.89, 4.12, 6.06, 8.3, 10.24, 12.48, 14.43, 16.67, 18.61, 20.85, 22.79, 25.03, 26.96, 29.2, 31.14, 33.39], "cations'_offset_above_their_layer's_anions_A": [0.51, 0.32, 0.47, 0.34, 0.47, 0.34, 0.47, 0.34, 0.47, 0.34, 0.47, 0.34, 0.47, 0.34, 0.47, 0.34, 0.47], "that_offset_in_the_bulk_A": [0.47, 0.34, 0.47, 0.34, 0.47, 0.34, 0.47, 0.34, 0.47, 0.34, 0.47, 0.34, 0.47, 0.34, 0.47, 0.34, 0.47], "states_at_the_Fermi_level_per_eV_and_cation": [0.19, 0.039, 0.0063, 0.0011, 0.00022, 4.1e-05, 1.6e-05, 2.7e-06, 1.5e-06, 2.7e-06, 3.2e-06, 5.4e-05, 6.5e-05, 0.0012, 0.0029, 0.021, 0.11], "cations'_mean_Bader_charge_e": [1.39, 2.28, 1.43, 2.29, 1.43, 2.29, 1.43, 2.29, 1.43, 2.29, 1.43, 2.29, 1.43, 2.29, 1.43, 2.28, 1.06]}, "r²SCAN+rVV10_interfaces": {"bottom": {"outermost_cations_to_the_electrode's_first_plane_A": 2.57, "that_plane's_buckling_A": 0.23, "outermost_non-metals'_heights_beyond_those_cations_A": {"O": [0.51]}, "contacts_from_the_film_to_the_electrode": [{"pair": "O–Rh", "per_nm2": 6.6, "shortest_and_mean_A": [1.95, 1.95]}, {"pair": "Pb–Rh", "per_nm2": 6.6, "shortest_and_mean_A": [2.69, 2.69]}], "Bader_charge_of_the_electrode's_nearer_half_e_per_nm2": 1.4, "outermost_non-metals'_mean_Bader_charges_e": {"O": -1.08}, "search": "PET-MAD relaxed 4 structures, and DFT tried 2. In J/m² over the chosen one, as the mean of both polarities, they had 0.00, 0.05 in r²SCAN+rVV10, roughly, and 0.00, 0.07 on PET-MAD."}, "top": {"outermost_cations_to_the_electrode's_first_plane_A": 2.61, "that_plane's_buckling_A": 0.08, "outermost_non-metals'_heights_beyond_those_cations_A": {"O": [-0.47]}, "contacts_from_the_film_to_the_electrode": [{"pair": "Pb–Rh", "per_nm2": 6.6, "shortest_and_mean_A": [2.65, 2.65]}], "Bader_charge_of_the_electrode's_nearer_half_e_per_nm2": -1.45, "outermost_non-metals'_mean_Bader_charges_e": {"O": -1.16}, "search": "PET-MAD relaxed 4 structures, and DFT tried 2. In J/m² over the chosen one, as the mean of both polarities, they had 0.00, 0.05 in r²SCAN+rVV10, roughly, and 0.00, 0.07 on PET-MAD."}}, "r²SCAN+rVV10_structure": {"formula": "Pb9O25Ti8Rh10", "cell_A": [[3.879, 0.0, 0.0], [0.0, 3.879, 0.0], [0.0, 0.0, 45.917]], "atoms_x_y_z_A": "Rh 1.94 0.00 -4.40; Rh 0.00 1.94 -4.40; Rh 0.00 0.00 -2.69; Rh 1.94 1.94 -2.45; O 1.94 1.94 -0.51; Pb 0.00 0.00 0.00; O 1.94 0.00 1.57; O 0.00 1.94 1.57; Ti 1.94 1.94 1.89; O 1.94 1.94 3.66; Pb 0.00 0.00 4.12; O 1.94 0.00 5.73; O 0.00 1.94 5.73; Ti 1.94 1.94 6.06; O 1.94 1.94 7.83; Pb 0.00 0.00 8.30; O 1.94 0.00 9.90; O 0.00 1.94 9.90; Ti 1.94 1.94 10.24; O 1.94 1.94 12.01; Pb 0.00 0.00 12.48; O 1.94 0.00 14.09; O 0.00 1.94 14.09; Ti 1.94 1.94 14.43; O 1.94 1.94 16.20; Pb 0.00 0.00 16.67; O 1.94 0.00 18.27; O 0.00 1.94 18.27; Ti 1.94 1.94 18.61; O 1.94 1.94 20.38; Pb 0.00 0.00 20.85; O 1.94 0.00 22.45; O 0.00 1.94 22.45; Ti 1.94 1.94 22.79; O 1.94 1.94 24.56; Pb 0.00 0.00 25.03; O 1.94 0.00 26.63; O 0.00 1.94 26.63; Ti 1.94 1.94 26.96; O 1.94 1.94 28.73; Pb 0.00 0.00 29.20; O 1.94 0.00 30.80; O 0.00 1.94 30.80; Ti 1.94 1.94 31.14; O 1.94 1.94 32.92; Pb 0.00 0.00 33.39; Rh 1.94 1.94 35.96; Rh 0.00 0.00 36.04; Rh 1.94 0.00 37.77; Rh 0.00 1.94 37.77; Rh 0.00 0.00 39.65; Rh 1.94 1.94 39.66"}}, "run_times": ["r²SCAN+rVV10 relaxation of the film's bulk crystal in VASP (5 atoms): 538 s on 32 vCPUs (AMD EPYC).", "r²SCAN+rVV10, PBEsol, LDA, RPBE, TASK band edges of the film's bulk crystal in VASP (5 atoms): 48 s on 32 vCPUs (AMD EPYC).", "r²SCAN+rVV10, HSE06 band edges of the film's bulk crystal in VASP (5 atoms): 689 s on 32 vCPUs (AMD EPYC).", "r²SCAN+rVV10 Berry phases and PBEsol optical permittivity of the film's bulk crystal in VASP (5 atoms): 880 s on 32 vCPUs (AMD EPYC).", "r²SCAN+rVV10 relaxation of an electrode's bulk crystal in VASP (4 atoms): 387 s on 16 vCPUs (AMD EPYC).", "search for an interface's structure with the learned potential PET-MAD, 2 runs (27 atoms): 25 to 32 s each on 8 vCPUs (Intel Xeon).", "first relaxation of a capacitor with the learned potential PET-MAD, 3 runs (32 to 52 atoms): 11 to 36 s each on 8 vCPUs (AMD EPYC, Intel Xeon).", "r²SCAN+rVV10 relaxation of a capacitor in VASP, with steps from PET-MAD, 3 runs (32 to 52 atoms): 399 to 1,983 s each on 32 vCPUs (AMD EPYC).", "r²SCAN+rVV10 single point of a capacitor in VASP, with Bader charges by critic2 (52 atoms): 594 s on 32 vCPUs (AMD EPYC).", "PBEsol, LDA, RPBE single points of a capacitor in VASP (52 atoms): 363 s on 32 vCPUs (AMD EPYC).", "PBEsol single point of a capacitor in VASP (52 atoms): 638 s on 32 vCPUs (Intel Xeon).", "r²SCAN+rVV10 single point of a capacitor with spin in VASP (52 atoms): 1,237 s on 32 vCPUs (AMD EPYC).", "TASK single point of a capacitor in VASP (52 atoms): 303 s on 32 vCPUs (Intel Xeon).", "r²SCAN+rVV10 band edges and Berry phase of a crystal that repeats the film's middle in VASP (5 atoms): 147 s on 32 vCPUs (AMD EPYC)."]}